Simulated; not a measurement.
{"formula": "Ca2GaAlO5", "space_group": "Ima2", "property": "Seebeck coefficient against doping and temperature", "of": {"carriers": "electrons"}, "method": {"name": "Boltzmann equation at a constant relaxation time, on r²SCAN's bands with spin–orbit coupling", "program": "The DFT code and BoltzTraP2 26.3.1", "known_error": "In our only tests with gaps over 1 eV in r²SCAN, on three oxides and TiCoSb, whose gaps reach 2.2 eV, it fell short of all 14 measured coefficients, typically by a third."}, "notes": ["BoltzTraP2 interpolated the bands from 176 k-points that symmetry leaves distinct, and misses further points near the edges by about 1 meV.", "Each mass is that of one parabolic band with as many electrons and the same conductivity or Seebeck coefficient.", "The values without an axis are for grains of all orientations side by side.", "While one sign of carrier conducts, the coefficient depends on how the relaxation time changes with energy, and not on its length. The second set of values has scattering in proportion to the density of states, which in doped crystals missed measurements by more, nearly always falling short, and sometimes had the wrong sign.", "The highest power factor is sought among the dopings of 10¹⁷ to 10²¹ per cm³ that give the coefficient the carriers' own sign, and leave the Fermi level within 0.5 eV of the gap.", "Doping only moves the Fermi level in the static crystal's bands, which is crude at 10²¹ per cm³. Phonon drag and polarons are left out, and whether the crystal can be so doped or so heated isn't calculated.", "The remaining notes are on the crystal's structure and ground state.", "The gap in r²SCAN is typically 20 to 30% too narrow, by our tests."], "caution": "Some of these results are doubtful; see the notes after them.", "values": {"net_doping_per_cm3": [1e+18, 1e+19, 1e+20, 1e+21], "seebeck_coefficient_microvolt_per_K": {"300 K": [-393, -204, -64, null], "600 K": [-484, -289, -118, null], "900 K": [-538, -342, -160, null]}, "seebeck_coefficient_with_scattering_by_density_of_states_microvolt_per_K": {"300 K": [-342, -159, -38, null], "600 K": [-432, -239, -77, null], "900 K": [-484, -288, -110, null]}, "seebeck_coefficient_by_axis_microvolt_per_K": {"a": {"300 K": [-392, -202, -62, null], "600 K": [-481, -286, -114, null], "900 K": [-533, -336, -152, null]}, "b": {"300 K": [-394, -204, -65, null], "600 K": [-486, -290, -120, null], "900 K": [-541, -345, -163, null]}, "c": {"300 K": [-394, -204, -65, null], "600 K": [-486, -291, -120, null], "900 K": [-542, -345, -164, null]}}, "conductivity_over_relaxation_time_1e18_per_ohm_m_s": {"300 K": [0.06, 0.59, 5.5, null], "600 K": [0.057, 0.56, 5.3, null], "900 K": [0.054, 0.54, 5.1, null]}, "conductivity_over_relaxation_time_by_axis_1e18_per_ohm_m_s": {"a": {"300 K": [0.062, 0.61, 5.5, null], "600 K": [0.058, 0.57, 5.3, null], "900 K": [0.054, 0.54, 5.0, null]}, "b": {"300 K": [0.056, 0.55, 5.2, null], "600 K": [0.054, 0.53, 5.1, null], "900 K": [0.051, 0.51, 4.9, null]}, "c": {"300 K": [0.061, 0.61, 5.7, null], "600 K": [0.059, 0.59, 5.6, null], "900 K": [0.057, 0.56, 5.4, null]}}, "fermi_level_above_the_conduction_band_bottom_eV": {"300 K": [-0.05, 0.02, 0.16, null], "600 K": [-0.16, -0.04, 0.15, null], "900 K": [-0.29, -0.11, 0.12, null]}, "conductivity_mass_in_electron_masses": {"300 K": [0.47, 0.48, 0.51, null], "600 K": [0.5, 0.5, 0.53, null], "900 K": [0.52, 0.53, 0.55, null]}, "seebeck_mass_in_electron_masses": {"300 K": [0.46, 0.46, 0.47, null], "600 K": [0.47, 0.47, 0.48, null], "900 K": [0.47, 0.47, 0.48, null]}, "highest_power_factor_over_relaxation_time_1e10_W_per_m_K2_s": {"300 K": 2.8, "600 K": 7.5, "900 K": 13}, "doping_at_that_power_factor_per_cm3": {"300 K": 3e+19, "600 K": 8e+19, "900 K": 1e+20}, "seebeck_coefficient_at_that_power_factor_microvolt_per_K": {"300 K": -130, "600 K": -135, "900 K": -142}, "gap_of_these_bands_eV": 3.44}, "structure": {"cell": {"a": 14.725, "b": 5.388, "c": 5.236}, "sites": [["Ca", "8c", 0.1056, 0.0222, 0], ["Ga", "4b", 0.25, 0.5685, 0.0443], ["Al", "4a", 0, 0, 0.4926], ["O", "4b", 0.25, 0.6117, 0.4026], ["O", "8c", 0.0095, 0.7475, 0.2435], ["O", "8c", 0.1375, 0.0549, 0.4733]], "relaxed_in": "r²SCAN", "starting_structure": "a calculated one from the Open Quantum Materials Database"}, "ground_state": {"method": "r²SCAN", "program": "dft", "energy_above_hull_meV_per_atom": 0, "magnetic_order": "none"}, "notes_on_the_results": {"notes": ["The bands have a gap of 3.44 eV, against a gap of 3.44 eV without spin–orbit coupling.", "Within 0.3 eV of their bottom, the conduction bands have minima at Γ (one valley).", "A null Seebeck coefficient at one doping is where the Fermi level would lie over 0.5 eV beyond the gap, which wasn't calculated."]}, "run_times": {"this_property": ["r²SCAN+SOC single point with band energies, 3 runs (18 atoms, 72 k-points): from 29 s (bands at 40 k-points) to 38 s (bands at 102 k-points) on 16 vCPUs (AMD EPYC), summing to 1.7 min.", "BoltzTraP2, band interpolation and Boltzmann transport (18 atoms, 16 bands, 176 irreducible k-points): 6 s on 4 vCPUs (AMD EPYC).", "BoltzTraP2, band interpolation and search for valleys (18 atoms, 16 bands, 176 irreducible k-points): 2 s on 4 vCPUs (AMD EPYC).", "Together these used 28 vCPU-minutes."]}}